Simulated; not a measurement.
{"formula": "La8SiP3Cl4", "space_group": "R-3m", "property": "electric field gradients and quadrupole couplings", "method": {"name": "r²SCAN+rVV10", "program": "dft", "known_error": "In our tests on 74 crystals, 83 quadrupole couplings of various elements lay typically 10% from the measured ones, and within 25% four times in five, though small ones can be far off."}, "notes": ["The gradients are for atoms at rest. Vzz is the tensor's principal value of largest size. A coupling is the size of eQVzz/h, for the isotope's tabulated quadrupole moment Q (Stone, IAEA, INDC(NDS)-0833, 2021). A site's number counts its element's sites in the structure's order."], "caution": "Some of these results are doubtful; see the notes after them.", "structure": {"cell": {"a": 8.492, "c": 20.785}, "sites": [["La", "6c", 0, 0, 0.2585], ["La", "18h", 0.1651, 0.8349, 0.5906], ["Si", "3a", 0, 0, 0], ["P", "9e", 0.5, 0, 0], ["Cl", "3b", 0, 0, 0.5], ["Cl", "9d", 0.5, 0, 0.5]], "relaxed_in": "r²SCAN+rVV10", "starting_structure": "a calculated one from the Alexandria database"}, "values": {"sites": {"La1": {"Vzz_1e21_V_per_m2": 3.54, "asymmetry": 0.0, "isotope": "139La", "quadrupole_coupling_size_MHz": 17.6, "highest_NQR_line_MHz": 3.77}, "La2": {"Vzz_1e21_V_per_m2": 4.15, "asymmetry": 0.43, "isotope": "139La", "quadrupole_coupling_size_MHz": 20.7, "highest_NQR_line_MHz": 4.34}, "Si": {"Vzz_1e21_V_per_m2": 0.91, "asymmetry": 0.0}, "P": {"Vzz_1e21_V_per_m2": 1.28, "asymmetry": 0.19}, "Cl1": {"Vzz_1e21_V_per_m2": -1.03, "asymmetry": 0.0, "Vzz_axis": "along c", "isotope": "35Cl", "quadrupole_coupling_size_MHz": 2.03, "highest_NQR_line_MHz": 1.02}, "Cl2": {"Vzz_1e21_V_per_m2": -1.31, "asymmetry": 0.13, "Vzz_axis": "at 47° to its shortest bond (to La)", "isotope": "35Cl", "quadrupole_coupling_size_MHz": 2.59, "highest_NQR_line_MHz": 1.3}}}, "ground_state": {"method": "r²SCAN+rVV10", "program": "dft", "energy_above_hull_meV_per_atom": 0, "magnetic_order": "none"}, "notes_on_the_results": {"notes": ["By Löwdin's projections, Cl1's p orbital along the axis of Vzz holds 1.78 electrons, and the two across it 1.79 each on average; Cl2's p orbital along the axis of Vzz holds 1.79 electrons, and the two across it 1.79 each on average. These counts move charge from anions to cations, so they compare only between sites with like neighbours, and to about 0.03 electron. In our tests an imbalance of under 0.2 electron followed the gradient poorly.", "At La1, La2, Si and P, a coarser mesh of k-points may change the gradient by up to a quarter, or by 0.04 × 10²¹ V/m² where it is small."]}, "run_times": {"this_property": ["r²SCAN+rVV10 single point with electric field gradients, 2 runs (16 atoms): 20 s (432 k-points) and 23 s (6×6×6 k-mesh) on 16 vCPUs (Intel Xeon).", "r²SCAN+rVV10 single point (16 atoms, 8×8×8 k-mesh): 44 s on 16 vCPUs (Intel Xeon).", "Together these used 23 vCPU-minutes."]}}